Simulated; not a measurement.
{"formula": "LaAu5", "space_group": "F-43m", "property": "relaxed structure and formation energy", "method": {"name": "r²SCAN", "program": "dft", "known_error": "On alloys and other crystals with few anions or none in our tests, it missed measured formation enthalpies by 0.05 eV per atom and volumes by 1.5% on average. Its competing phases and elements may have used any of our builds. Put on one zero, their energies agreed within 0.13 meV per atom in nine of ten, but about one magnetic run in fifty ended in another state."}, "notes": ["A learned potential took the relaxation's first steps, and DFT finished it. No distortion of lower symmetry was looked for, except any that an order of spins or orbitals brings, so the crystal may be unstable against one.", "The values with spin–orbit coupling rest on a further run, with no atom moved. All the others leave it out.", "The hull is built from a list of measured and predicted phases of these elements, in the same method. Most of those were relaxed by a learned potential and then loosely by DFT, which in a few left the potential's cell as it was.", "In our tests the cohesive energies of 22 transition metals missed by 0.4 eV per atom on average, and a compound carries its elements' errors in proportion.", "The states at the Fermi level are averaged over about 0.1 eV.", "A label such as Au1 counts that element's sites, in the structure's order.", "The formation energy is relative to double hcp La and fcc Au."], "caution": "Some of these results are doubtful; see the notes after them.", "values": {"formation_energy_eV_per_atom": -0.533, "energy_above_hull_meV_per_atom": 25, "cohesive_energy_eV_per_atom": 4.04, "band_gap_eV": 0.0, "states_at_fermi_level_per_eV_per_atom": 0.51, "unenhanced_sommerfeld_coefficient_mJ_per_K2_per_mol_of_atoms": 1.19, "density_g_per_cm3": 15.25, "volume_Å3_per_atom": 20.39, "magnetic_order": "none", "formation_energy_with_spin_orbit_eV_per_atom": -0.542, "band_gap_with_spin_orbit_eV": 0.0, "states_at_fermi_level_with_spin_orbit_per_eV_per_atom": 0.51, "dimensions_of_bonding": 3, "is_polar": false, "nearest_neighbours_Å": {"Au–Au": 2.77, "La–Au": 3.27}, "neighbours": {"La": "16 Au (12 at 3.27 and 4 at 3.41 Å)", "Au1": "12 Au at 3.27 Å and 4 La at 3.41 Å", "Au2": "9 Au (3 at 2.77, 3 at 2.80 and 3 at 3.27 Å) and 3 La at 3.27 Å [icosahedron]"}, "lowest_mixture_of_other_formulas": [{"formula": "LaAu6", "space_group": "C2/c", "share_of_atoms": 0.672, "formation_energy_eV_per_atom": -0.484, "structure_is_by_analogy": true}, {"formula": "La14Au51", "space_group": "P-6", "share_of_atoms": 0.328, "formation_energy_eV_per_atom": -0.712, "structure_is_from": "the Materials Project"}], "energy_above_that_mixture_meV_per_atom": 25}, "structure": {"cell": {"a": 7.88}, "sites": [["La", "4a", 0, 0, 0], ["Au", "4c", 0.25, 0.25, 0.25], ["Au", "16e", 0.6243, 0.6243, 0.6243]], "relaxed_in": "r²SCAN", "before_relaxation": {"source": "a calculated one from the Alexandria database", "space_group": "F-43m", "cell": {"a": 7.945}, "sites": [["La", "4a", 0, 0, 0], ["Au", "4c", 0.25, 0.25, 0.25], ["Au", "16e", 0.6244, 0.6244, 0.6244]]}}, "notes_on_the_results": {"notes": ["Learned potentials relaxed some other structures of this formula and put them higher, and DFT didn't calculate them, so one may still be lower. The nearest is in space group P6/mmm, and is estimated to lie about 55 meV per atom higher.", "The relaxed crystal is itself among the listed phases, one from OQMD.", "No lower state came from starting with parallel spins."]}, "run_times": {"relaxation_and_ground_state": ["The learned potential PET-MAD, first guess at the structure, which DFT may not use (6 atoms): 10 s on 4 vCPUs (Intel Xeon).", "r²SCAN single point (6 atoms, 4×4×4 k-mesh, spin-polarised): 9 s on 4 vCPUs (AMD EPYC).", "r²SCAN relaxation (6 atoms, 7×7×7 k-mesh, 5 steps): 11 s on 4 vCPUs (AMD EPYC).", "r²SCAN single point, 4 runs (6 atoms): from 6 s (7×7×7 k-mesh, light settings) to 9 s (7×7×7 k-mesh, spin-polarised, light settings) on 4 vCPUs (AMD EPYC), summing to 32 s.", "r²SCAN single point with band energies (6 atoms, 7×7×7 k-mesh, bands at 72 k-points): 13 s on 4 vCPUs (AMD EPYC).", "r²SCAN single point with density of states (6 atoms, 6×6×6 k-mesh, 12×12×12 k-mesh for the density of states): 12 s on 4 vCPUs (AMD EPYC).", "r²SCAN+SOC single point with density of states (6 atoms, 6×6×6 k-mesh, 12×12×12 k-mesh for the density of states): 13 s on 16 vCPUs (AMD EPYC).", "Together these used 9.3 vCPU-minutes."]}}